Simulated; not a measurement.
{"formula": "Ba4ZrSe6", "space_group": "R-3c", "property": "relaxed structure and formation energy", "method": {"name": "r²SCAN+rVV10", "program": "dft"}, "notes": ["A learned potential took the relaxation's first steps, and DFT finished it. No distortion of lower symmetry was looked for, except any that an order of spins or orbitals brings, so the crystal may be unstable against one.", "The hull is built from a list of measured and predicted phases of these elements, in the same method. Most of those were relaxed by a learned potential and then loosely by DFT, which in a few left the potential's cell as it was.", "In our tests the cohesive energies of 22 transition metals missed by 0.4 eV per atom on average, and a compound carries its elements' errors in proportion.", "A label such as Ba1 counts that element's sites, in the structure's order.", "The formation energy is relative to bcc Ba, ω-Zr (lower in r²SCAN+rVV10 than its usual form) and trigonal Se.", "Our list of phases has no other structure of this formula, so none was compared.", "The gap in r²SCAN+rVV10 is typically 20 to 30% too narrow, by our tests."], "structure": {"cell": {"a": 12.453, "c": 15.517}, "sites": [["Ba", "6a", 0, 0, 0.25], ["Ba", "18e", 0.3748, 0, 0.25], ["Zr", "6b", 0, 0, 0], ["Se", "36f", 0.0282, 0.1907, 0.3985]], "relaxed_in": "r²SCAN+rVV10", "before_relaxation": {"source": "a guess, made by putting other elements into another crystal's structure, and relaxing or resizing it with learned potentials", "space_group": "R-3c", "cell": {"a": 12.536, "c": 15.58}, "sites": [["Ba", "6a", 0, 0, 0.25], ["Ba", "18e", 0.377, 0, 0.25], ["Zr", "6b", 0, 0, 0], ["Se", "36f", 0.03, 0.1906, 0.3989]]}}, "values": {"formation_energy_eV_per_atom": -2.215, "energy_above_hull_meV_per_atom": 0, "cohesive_energy_eV_per_atom": 5.04, "band_gap_eV": 1.81, "gap_is_direct": false, "least_direct_gap_eV": 1.87, "density_g_per_cm3": 5.33, "volume_Å3_per_atom": 31.57, "magnetic_order": "none", "dimensions_of_bonding": 3, "is_polar": false, "nearest_neighbours_Å": {"Zr–Se": 2.72, "Ba–Se": 3.2}, "neighbours": {"Ba1": "6 Se at 3.20 Å [distorted BaSe₆ trigonal prism]", "Ba2": "8 Se at 3.33 to 3.47 Å", "Zr": "6 Se at 2.72 Å [ZrSe₆ octahedron]", "Se": "1 Zr at 2.72 Å and 5 Ba at 3.20 to 3.47 Å"}, "shortest_distances_of_other_pairs_Å": {"Ba–Zr": 3.88}, "lowest_mixture_of_other_formulas": [{"formula": "BaSe", "space_group": "Fm-3m", "share_of_atoms": 0.545, "formation_energy_eV_per_atom": -2.395, "structure_is_from": "the Materials Project"}, {"formula": "BaZrSe3", "space_group": "Pnma", "share_of_atoms": 0.455, "formation_energy_eV_per_atom": -1.963, "structure_is_from": "the Materials Project"}], "energy_above_that_mixture_meV_per_atom": -17}, "notes_on_the_results": {"notes": ["Through its 6 Se, Ba1 shares faces with 2 Zr, edges with 9 Ba, and corners with 6 Ba (Ba–Se–Ba 167°). Through its 8 Se, Ba2 shares faces with 4 Ba and 2 Zr, edges with 7 Ba, and corners with 6 Ba and 2 Zr. Through its 6 Se, Zr shares faces with 8 Ba, and corners with 6 Ba.", "The relaxed crystal is itself among the listed phases, one built by analogy with a form of Ba₄USe₆.", "No moments survive from a start with parallel spins.", "The band gap is indirect, from Γ to the zone-boundary point k = (0, 0.5, 1). The least direct gap lies at a point near k = (0.22, 0.22, 0). Here k is in the reciprocal axes of the conventional cell."], "on_the_method": {"known_error": "On compounds with a large volume per atom in our tests, it missed measured formation enthalpies by 0.06 eV per atom and volumes by 1.7% on average. Its competing phases and elements may have used any of our builds. Put on one zero, their energies agreed within 0.13 meV per atom in nine of ten, but about one magnetic run in fifty ended in another state."}}, "run_times": {"relaxation_and_ground_state": ["The learned potential PET-MAD, first guess at the structure, which DFT may not use (22 atoms): 14 s on 4 vCPUs (AMD EPYC).", "r²SCAN+rVV10 single point, 2 runs (22 atoms): 10 s (3×3×3 k-mesh, spin-polarised) and 12 s (54 k-points) on 16 vCPUs (AMD EPYC).", "r²SCAN+rVV10 relaxation (22 atoms, 3×3×3 k-mesh, 5 steps): 15 s on 16 vCPUs (AMD EPYC).", "r²SCAN+rVV10 single point with band energies, 2 runs (22 atoms, 3×3×3 k-mesh): 12 s (bands at 20 k-points) and 17 s (bands at 28 k-points) on 16 vCPUs (AMD EPYC).", "Together these used 19 vCPU-minutes."]}}